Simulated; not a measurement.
{"formula": "Zr2Pt2GaSb", "space_group": "I-42d", "property": "piezoelectric response", "method": {"name": "r²SCAN, from the Berry phases and stresses of strained cells, the Born charges and the vibrations at Γ, at 0 K", "program": "dft", "known_error": "In our tests of r²SCAN on three crystals like wurtzite, d₃₃ was 2 to 20% from the measured one, and a soft crystal's coefficients, or those whose electrons' and atoms' parts largely cancel, can be much further off."}, "notes": ["The coefficients are the independent ones of one domain, in Voigt's notation, with x along a and y in the plane of a and b. e is for a held strain, and d for a free crystal. Both change sign in the inverted crystal.", "The values leave out spin–orbit coupling.", "The remaining notes are on the crystal's structure and ground state.", "In an intermetallic compound, boride, carbide or silicide of a transition metal, the gap in r²SCAN can be too wide as well as too narrow.", "With spin–orbit coupling a gap in r²SCAN is usually too narrow, so it needn't be nearer the real one than the gap without."], "structure": {"cell": {"a": 6.292, "c": 12.567}, "sites": [["Zr", "8c", 0, 0, 0.2446], ["Pt", "8d", 0.2443, 0.25, 0.125], ["Ga", "4a", 0, 0, 0], ["Sb", "4b", 0, 0, 0.5]], "relaxed_in": "r²SCAN", "starting_structure": "a calculated one from the Open Quantum Materials Database"}, "values": {"largest_longitudinal_e_C_per_m2": 0.23, "largest_longitudinal_d_pC_per_N": 1.6, "largest_shear_d_pC_per_N": 2.8, "size_of_hydrostatic_d_pC_per_N": 0.0, "largest_longitudinal_g_mV_m_per_N": 8.7, "largest_thickness_coupling_k2_percent": 0.1, "largest_shear_thickness_coupling_k2_percent": 0.3, "largest_clamped_film_e31f_C_per_m2": 0.22, "largest_harvesting_figure_GPa": 0.27, "e_C_per_m2": {"e14": -0.21, "e36": -0.18}, "d_pC_per_N": {"d14": -2.8, "d36": -2.4}, "elastic_constants_GPa": {"C11": 218, "C12": 112, "C13": 111, "C33": 215, "C44": 74.4, "C66": 74.4}}, "ground_state": {"method": "r²SCAN", "program": "dft", "energy_above_hull_meV_per_atom": 0, "magnetic_order": "none"}, "notes_on_the_results": {"notes": ["The longitudinal e is largest in size along (x, y, z) = (0.58, 0.58, 0.58), at −0.23 C/m². Of that, +0.13 comes from the electrons with the atoms held, and −0.36 from the atoms' shifts, to which the vibration at 195 cm⁻¹ (71% Zr, 16% Pt and 11% Ga, by kinetic energy) gives −0.32.", "A plate's most nearly longitudinal thickness vibration has a coupling k² of up to 0.1%, with the plate's normal along (x, y, z) = (0.58, 0.58, 0.58). Along it, the static permittivity with the cell held is 20.2, and the stiffness against stretching is 246 GPa. A shear thickness vibration's k² is up to 0.3%, with the normal along the lattice's [110]. Its motion is along (x, y, z) = (0.00, 0.00, 1.00), with an e of 0.21 C/m² in size and a stiffness at zero field of 74.4 GPa. The static permittivity along that normal is 20.2.", "In a film that its substrate holds in the plane, the transverse coefficient e₃₁,f, which is the charge on its faces for a stretch in the plane, is up to 0.22 C/m² in size, with the film's normal along (x, y, z) = (0.50, 0.70, 0.51). With that normal, e₃₁,f is +0.22 C/m² for a stretch along (x, y, z) = (−0.66, −0.07, 0.75), against +0.16 for one across that. Of the +0.22, −0.12 comes from the electrons with the atoms held, and +0.34 from the atoms' shifts, to which the vibration at 195 cm⁻¹ (71% Zr, 16% Pt and 11% Ga, by kinetic energy) gives +0.40. The harvesting figure e₃₁,f²/ε is up to 0.27 GPa, with the normal along (x, y, z) = (0.50, 0.70, 0.51), where the film's relative permittivity is 20.2.", "In size, the largest longitudinal d is 1.6 pC/N, along (x, y, z) = (0.58, 0.58, 0.58). The largest voltage coefficient g of a plate with electrodes on its faces, which is d over the free crystal's permittivity, both along its normal, is 8.7 mV m/N, along (x, y, z) = (0.58, 0.58, 0.58). The largest shear coefficient of any cut is 2.8 pC/N in size, with the field along a, and the shear in the plane normal to the field. The crystal isn't polar, so an equal pressure on all sides gives no polarisation."]}, "run_times": {"this_property": ["r²SCAN DFPT Γ-point phonons, permittivity and Born charges with their ground state (12 atoms, 5×5×5 k-mesh, further k-points of its own for the field's response): 69 s on 16 vCPUs (AMD EPYC).", "r²SCAN single point with Berry-phase polarisation, 3 runs (12 atoms, 6×6×6 k-mesh): 31 to 43 s each on 4 vCPUs (AMD EPYC), summing to 1.8 min.", "r²SCAN single point with Berry-phase polarisation, 2 runs (12 atoms, 6×6×6 k-mesh): 15 to 20 s each on 16 vCPUs (AMD EPYC).", "Together these used 35 vCPU-minutes."]}}